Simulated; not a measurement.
{"formula": "LiTa3O8", "space_group": "C2/c", "property": "doping limits", "method": {"name": "r²SCAN supercells of the charged native defects, at one k-point, corrected for their size, and set against HSE06's band edges", "program": "VASP 6.6.1, with our DFT code for the band edges and the permittivity, and pydefect 0.10.1 for the correction", "known_error": "Where two crystals' limits differed by 0.75 eV or more, the one with the lower value had reached the higher measured carrier density in 26 of 26 p-type pairs, mostly against three oxides, and 36 of 47 n-type ones, and in wide gaps the limits can be too hopeful by 0.7 eV or more."}, "notes": ["The limits are from vacancies of Li, Ta and O; interstitial Li, Ta and O; the antisites O on Li, O on Ta, Li on O, Ta on O, Ta on Li and Li on Ta. Of the sites of O, only three were calculated. Net charges are in brackets, with any spin. With its electrons paired, each is taken at its usual charges, or, if it has none, at growing charges of both signs, up to one that is too great for it, and beyond 4 only as far as its ions' full charges lead. Unpaired electrons are tried where one of those states has a level for them. A listed state needn't be the defect's stable one anywhere in the gap, and at a high charge may include carriers that the host traps beside it. The supercell has 96 atoms, and its images lie 10.1 Å apart. There, at one mean-value k-point, away from Γ, VASP relaxed 119 defect structures with PBEsol, and then, with r²SCAN, each defect's best at each charge that it held. A relaxation stops, often at its first step in the second functional, once it is predicted to gain under 4 meV more in the first or 8 meV in the second, and that gain is counted. One that runs out of steps may have up to 50 meV left. The size correction (after Kumagai and Oba) uses a static permittivity of 24 to 30 by axis.", "A limit is the Fermi level at which the first of these native defects costs nothing, and says nothing of whether a dopant dissolves or is shallow.", "The remaining notes are on the crystal's structure and ground state.", "In a wide-gap oxide of Ti, V, Nb, Ta, Mo or W, the gap in r²SCAN is typically 0 to 15% below the measured edge of absorption, by our tests."], "caution": "The crystal's structure or ground state is in some doubt; see the notes after the results.", "structure": {"cell": {"a": 9.429, "b": 11.566, "c": 5.045, "beta": 90.94}, "sites": [["Li", "4e", 0, 0.1572, 0.25], ["Ta", "4e", 0, 0.6692, 0.25], ["Ta", "8f", 0.2406, 0.0868, 0.7463], ["O", "8f", 0.1166, 0.3219, 0.0754], ["O", "8f", 0.1167, 0.1969, 0.6048], ["O", "8f", 0.1325, 0.4365, 0.5817], ["O", "8f", 0.1461, 0.0491, 0.064]], "relaxed_in": "r²SCAN", "starting_structure": "a measured one from the Crystallography Open Database"}, "values": {"host_band_gap_eV": 4.94, "p_type_limit_above_valence_band_eV": 2.22, "n_type_limit_below_conduction_band_eV": 0.08, "growth_for_these_limits": "the best for each doping"}, "ground_state": {"method": "r²SCAN", "program": "our DFT code", "energy_above_hull_meV_per_atom": 0, "magnetic_order": "none"}, "notes_on_the_results": {"notes": ["Aligned by the mean electrostatic potential, HSE06's valence-band top lies 0.70 eV below r²SCAN's, and its conduction-band bottom 0.33 eV above r²SCAN's, whose gap is 3.91 eV with the supercell's settings. These values leave out spin–orbit coupling, which narrows the ground state's gap by 0.03 eV. HSE06 can make a gap this wide too narrow, and both limits too hopeful. In our tests the limits were up to 0.7 eV too hopeful in main-group oxides and nitrides, and the gaps fell shortest in salts, while those of titanates and a tantalate were about right. The chemical potentials are bounded by the crystal's competing phases, calculated in our DFT code with r²SCAN at 0 K, and by O₂ at 1000 K and 1 bar, with free energies from CODATA and the NIST-JANAF tables. Any lower form of its own formula is ignored.", "p-type limit: 2.22 eV, counted from the valence-band top into the gap. With the Fermi level there, Ta on Li (4+) costs nothing. This is in the growth that favours p-type doping most, with chemical potentials, counted from the elements at 0 K, of −3.31 eV for Li, −8.12 eV for Ta and −1.10 eV for O, in equilibrium with O₂ gas at 1000 K and 1 bar and solid LiTaO₃ from the Materials Project.", "In that growth, with the Fermi level at the valence-band top, the formation energies, in the order in which the donors would pin it, are −8.87 eV for Ta on Li (4+), −1.77 eV for interstitial Li (+), −8.17 eV for interstitial Ta (5+), −4.77 eV for Ta on Li (3+, spin 1/2), −4.32 eV for Li on O (3+), −2.83 eV for the O vacancy (2+), −9.72 eV for Ta on O (7+), −4.66 eV for interstitial Ta (4+, spin 1/2), −6.44 eV for Ta on O (6+, spin 1/2), −3.55 eV for Ta on O (5+), −0.51 eV for Li on O (2+, spin 1/2), −0.06 eV for Ta on O (4+, spin 1/2), 1.23 eV for O on Li (3+), 1.95 eV for O on Li (2+, spin 1/2), 3.62 eV for Ta on O (3+, spin 1), 5.60 eV for O on Ta (3+), 5.70 eV for O on Ta (2+, spin 1/2), 3.35 eV for O on Li (+), 3.40 eV for Li on O (+), 7.07 eV for Ta on O (2+, spin 1/2), 8.13 eV for O on Ta (+, spin 1) and 11.13 eV for Ta on O (+). Ta on Li (4+) has 6 O at 1.96 to 2.09 Å, where Li had 6 O at 2.09 to 2.38 Å.", "n-type limit: 0.08 eV, counted from the conduction-band bottom into the gap. With the Fermi level there, the Li vacancy (−) and Li on Ta (4−) cost nothing. By HSE06's edges that is too near the edge to tell whether n-type doping is hindered. This is in the growth that favours n-type doping most, with chemical potentials, counted from the elements at 0 K, of −1.94 eV for Li, −0.39 eV for Ta and −4.17 eV for O, in equilibrium with solid LiTa₄O₈ (structure by analogy). The limit depends on how stable solid LiTa₄O₈ really is, for which only a predicted structure was used.", "In that growth, with the Fermi level at the conduction-band bottom, the formation energies, in the order in which the acceptors would pin it, are −0.08 eV for the Li vacancy (−), −0.33 eV for Li on Ta (4−), 0.67 eV for the Ta vacancy (5−), 0.98 eV for interstitial O (2−), 4.24 eV for O on Ta (7−), 2.16 eV for O on Li (3−), 3.69 eV for the Ta vacancy (4−, spin 1/2), 5.69 eV for O on Ta (6−, spin 1/2), 2.96 eV for Li on Ta (3−, spin 1/2), 3.04 eV for Li on O (3−), 3.71 eV for Ta on O (3−), 6.23 eV for O on Ta (5−), 3.06 eV for Li on O (2−, spin 1/2), 3.77 eV for Ta on O (2−, spin 1/2), 3.94 eV for O on Li (2−, spin 1/2), 7.88 eV for O on Ta (4−, spin 1/2), 3.42 eV for Li on O (−, spin 1), 10.54 eV for O on Ta (3−), 4.13 eV for interstitial O (−, spin 1/2), 4.20 eV for Ta on O (−), 6.04 eV for O on Li (−), 12.80 eV for O on Ta (2−, spin 1/2) and 16.15 eV for O on Ta (−). For a lower form of O on Li (3−) and a lower form of O on Ta (7−) there is only a rough estimate from PBEsol, by which each would pin the Fermi level later. Around the Li vacancy (−), its 6 nearest O (at first 2.09 to 2.38 Å away) move about 0.1 Å outwards.", "The remaining notes are on the crystal's structure and ground state.", "The crystal's relaxation moved far from the starting structure."]}, "run_times": {"this_property": ["Our DFT code, r²SCAN single point (24 atoms, 36 k-points): 11 s on 4 vCPUs (AMD EPYC).", "Our DFT code, HSE06 single point with band energies (24 atoms, 24 k-points, bands at 3 k-points): 90 s on 16 vCPUs (AMD EPYC).", "Our DFT code, r²SCAN single point with band energies (24 atoms, 90 k-points, bands at 4 k-points): 9 s on 16 vCPUs (AMD EPYC).", "Our DFT code, r²SCAN DFPT Γ-point phonons, permittivity and Born charges with their ground state (24 atoms, 36 k-points, further k-points of its own for the field's response): 46 s on 16 vCPUs (AMD EPYC).", "pydefect, finite-size charge corrections, 168 runs: 2 to 4 s each on 4 vCPUs, summing to 7.0 min.", "Its runs, timed or not, include those on the perfect crystal, and any on an element, but not those behind its hull of competing phases."]}}